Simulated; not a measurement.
{"fragment": "cyclo[CH(SiI2)CHCHCHCH]", "formula": "SiC5H5I2", "face": "NiSi(010)", "about": "Part of a network of reactions for the thermal atomic layer deposition of NiSi on itself. The slab was cut from the crystal at rev-vdW-DF2's lattice (a = 5.156, b = 3.364, c = 5.600 Å), and is 6.7 Å thick, with its lowest 40% of atoms held and Ni and Si outermost. In rev-vdW-DF2 its surface energy is 16% above that of the lowest face that was tried, (111), at chemical potentials midway between those of the film's equilibria with its two neighbouring solids. In rev-vdW-DF2's tests of this slab with Cl, CO and an adatom, a finer k-mesh than the energies' moved an energy of adsorption by up to 0.01 eV (0.9%), a wider cell (where the site was the same) by 0.05 eV (3.9%), and more held layers by 0.03 eV (2.3%), where the percentages are of those energies' mean size. Large adsorbates in the wide cell also shift the top atoms sideways, by up to 0.5 Å, which those tests don't cover. ", "method": "Plane-wave PAW DFT. rev-vdW-DF2 made the structures and vibrations, from starts that learned potentials proposed, and r²SCAN+rVV10, optB88-vdW and RPBE are single points on those structures. optB88-vdW is close kin to rev-vdW-DF2, so their agreement shows little, and RPBE has no dispersion, so it binds large fragments too weakly. A star marks what is adsorbed. Each fragment is alone in its cell on a clean face, where a film that grows is crowded and rough. Energies are electronic, with no zero-point energy unless they say so. The slab is Ni40Si40, with its lowest 32 atoms held, in a cell of 1.16 nm² by 22.5 Å, with a dipole correction. Its k-mesh is 2×2 shifted for structures and 3×3 shifted for energies, which are extrapolated from a Gaussian smearing of 0.2 eV. Each energy had a search for lower electronic states. rev-vdW-DF2's also tested for a magnet, and the other methods have spin only where it found one. Free molecules and solids were relaxed in rev-vdW-DF2 too, in cells and meshes of their own, and each method has one cutoff for them and the slab. Atoms count as bonded within 1.22 times the sum of their covalent radii plus 0.1 Å, and hollows of different stacking aren't told apart. Wavenumbers are with the slab held still, so by the reduced mass the stretch of a bond to one of its atoms is too low, by up to about half where that atom is much the lighter.", "search": "The learned potential PET-MAD relaxed 112 starts, which were made by docking it at random sites. It then tried 96 changes to the lowest. Another learned potential relaxed 144 more starts. DFT relaxed 6 of the proposed structures.", "known_errors": ["Against 9 binding energies of H, O and small molecules on Ru, Rh and Ir, derived from measurements, the mean absolute error was 0.33 eV (29% of the mean size) in rev-vdW-DF2, 0.49 (43%) in r²SCAN+rVV10, 0.33 (29%) in optB88-vdW and 0.29 (25%) in RPBE. In rev-vdW-DF2, all of them were too strong. RPBE's error is mostly that of NH₃ and two alkanes, which it binds too weakly or not at all. In rev-vdW-DF2, 7 differences between them of over 0.2 eV (0.61 on average) were 25% off, and 100% had the right sign. So rev-vdW-DF2 missed our pass mark (0.2 eV and 25%, with differences under 50% off and 85% right in sign). Trends between faces are barely tested. No measured case had a halogen, a precursor or a large ligand, or was on Mo or a compound.", "A random 75 early fragments were searched again, about three times as hard and from another seed. In rev-vdW-DF2 that found a state over 0.1 eV lower (3% of a mean formation energy) in 6 of them, by at most 0.8 eV. The larger ones among them had had about 50 to 65 starts on PET-MAD, where later ones have 112."], "first_starts_that_became_something_else_on_PET-MAD": {"cyclo[CH(SiI)CHCHCHCH]* + I*": 23, "cyclo[CCHCH(SiI2)CHCH]* + H*": 4, "[I][Si]1[CH]2[CH][CH][CH][CH]21* + I*": 4, "cyclo[CH(Si)CHCHCHCH]* + 2 I*": 3, "others": 5}, "formation_energy_eV": {"reaction": "2 HI(g) + SiH4(g) + 5 CH4(g) → cyclo[CH(SiI2)CHCHCHCH]* + 10.5 H2(g)", "rev-vdW-DF2": 1.22, "r²SCAN+rVV10": 1.53, "optB88-vdW": 1.3, "RPBE": 4.2, "range": "2.98 eV, 144% of their mean size (0.31 eV without RPBE)", "signs": "agree"}, "in_rev-vdW-DF2": {"bonded": "Si to 2 Ni; I to 2 Ni; C to 1 Si (×2); C to 1 Ni (×2)", "bonds_to_the_slab_Å": {"Si2–Ni(s)": [2.21, 2.33], "I3–Ni(s)": [2.63, 2.73], "C6–Si(s)": [1.93], "C8–Ni(s)": [2.15], "C10–Ni(s)": [2.21], "C12–Si(s)": [1.96]}, "own_bonds_Å": {"I1–Si2": 2.49, "Si2–C4": 1.91, "C4–C6": 1.54, "C6–C8": 1.53, "C8–C10": 1.4, "C4–C12": 1.55, "C10–C12": 1.51}, "bader_charge_e": -1.22, "bader_charges_e": {"I1": -0.5, "Si2": 1.38, "I3": -0.27, "C4": -0.63, "C6": -0.59, "C8": -0.14, "C10": -0.11, "C12": -0.58}, "work_function_eV": {"clean": 5.01, "with_it": 4.58}, "d_band_centre_of_the_bonded_atoms_when_clean_eV": -1.77, "largest_move_of_a_slab_atom_Å": 0.26, "poses_and_their_eV_above_it_on_the_structures_mesh": [["Si to 2 Ni; I to 2 Ni; C to 1 Si (×2); C to 1 Ni (×2)", 0.0], ["I to 1 Ni; Si to 2 Ni; C to 1 Si (×2); C to 1 Ni (×2)", 0.06], ["Si to 2 Ni and 1 Si; I to 1 Ni; C to 1 Si (×2); C to 1 Ni (×2)", 0.07], ["Si to 1 Ni; I to 1 Ni; C to 1 Ni (×2); C to 1 Si (×2)", 0.14], ["I to 1 Ni; Si to 1 Si; C to 1 Si (×2); C to 1 Ni (×2)", 0.14], ["I to 1 Ni; Si to 1 Si; C to 1 Ni; C to 2 Ni; C to 1 Si (×2)", 0.33]], "structure_Å": "I1 0.00 0.00 3.76; Si2 1.17 0.94 1.77; I3 -0.25 3.81 2.26; C4 2.86 1.58 2.37; H5 2.85 1.58 3.48; C6 4.06 0.73 1.90; H7 4.18 -0.23 2.41; C8 5.23 1.70 2.05; H9 6.20 1.41 2.47; C10 4.75 3.01 1.95; H11 5.30 3.89 2.25; C12 3.23 3.00 1.87; H13 2.80 3.78 2.51; Ni(s) 0.21 2.30 0.15; Ni(s) 0.79 -0.18 -0.10; Ni(s) 0.81 4.96 0.03; Si(s) 4.36 0.62 0.00; Ni(s) 5.83 2.41 0.11; Si(s) 2.45 3.31 0.10"}, "run_times": ["a search for a fragment's poses with the learned potential PET-MAD (93 atoms): 789 s on 16 vCPUs (AMD EPYC).", "relaxations with a learned potential, and not DFT (93 atoms): 39 s on one shared H100.", "rev-vdW-DF2 relaxation of a slab, 7 runs (80 to 93 atoms): 40 to 620 s each on 16 vCPUs (AMD EPYC, Intel Xeon).", "rev-vdW-DF2 single point on a slab, with a search for lower electronic states, 4 runs (80 to 93 atoms): 25 to 531 s each on 16 vCPUs (AMD EPYC, Intel Xeon).", "r²SCAN+rVV10 single point on a slab, with a search for lower electronic states, 2 runs (80 to 93 atoms): 179 to 243 s each on 16 vCPUs (AMD EPYC, Intel Xeon).", "optB88-vdW single point on a slab, with a search for lower electronic states, 2 runs (80 to 93 atoms): 48 to 56 s each on 16 vCPUs (AMD EPYC, Intel Xeon).", "RPBE single point on a slab, with a search for lower electronic states, 2 runs (80 to 93 atoms): 28 to 59 s each on 16 vCPUs (AMD EPYC, Intel Xeon).", "rev-vdW-DF2 force constants of an adsorbate by finite differences in the DFT code, 3 runs (93 atoms): 609 to 1,325 s each on 16 vCPUs (Intel Xeon)."]}